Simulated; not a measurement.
{"formula": "Cd5OS4", "space_group": "I-4m2", "property": "relaxed structure and formation energy", "method": {"name": "r²SCAN", "program": "dft", "known_error": "On compounds other than oxides and halides in our tests, it missed measured formation enthalpies by 0.06 eV per atom and volumes by 1.6% on average. Its competing phases and elements may have used any of our builds. Put on one zero, their energies agreed within 0.13 meV per atom in nine of ten, but about one magnetic run in fifty ended in another state."}, "notes": ["A learned potential took the relaxation's first steps, and DFT finished it. No distortion of lower symmetry was looked for, except any that an order of spins or orbitals brings, so the crystal may be unstable against one.", "The hull is built from a list of measured and predicted phases of these elements, in the same method. Most of those were relaxed by a learned potential and then loosely by DFT, which in a few left the potential's cell as it was.", "A label such as Cd1 counts that element's sites, in the structure's order.", "The formation energy is relative to hcp Cd, O₂ molecules and orthorhombic S₈.", "Our list of phases has no other structure of this formula, so none was compared.", "The gap of an oxide of Zn, Cd, In or tetravalent Sn in r²SCAN is often half the real one."], "structure": {"cell": {"a": 4.093, "c": 27.639}, "sites": [["Cd", "2a", 0, 0, 0], ["Cd", "4e", 0, 0, 0.2165], ["Cd", "4e", 0, 0, 0.3913], ["O", "2c", 0, 0.5, 0.25], ["S", "4f", 0, 0.5, 0.0543], ["S", "4f", 0, 0.5, 0.6627]], "relaxed_in": "r²SCAN", "before_relaxation": {"source": "a calculated one, made by putting other elements into a structure from the Materials Project or the Crystallography Open Database and relaxing it with the learned potential PET-OMat", "space_group": "I-4m2", "cell": {"a": 4.102, "c": 28.543}, "sites": [["Cd", "2a", 0, 0, 0], ["Cd", "4e", 0, 0, 0.2143], ["Cd", "4e", 0, 0, 0.3925], ["O", "2c", 0, 0.5, 0.25], ["S", "4f", 0, 0.5, 0.0538], ["S", "4f", 0, 0.5, 0.661]]}}, "values": {"formation_energy_eV_per_atom": -0.851, "energy_above_hull_meV_per_atom": 48, "cohesive_energy_eV_per_atom": 2.85, "band_gap_eV": 1.17, "gap_is_direct": true, "least_direct_gap_eV": 1.17, "density_g_per_cm3": 5.07, "volume_Å3_per_atom": 23.15, "magnetic_order": "none", "dimensions_of_bonding": 3, "is_polar": false, "nearest_neighbours_Å": {"Cd–O": 2.25, "Cd–S": 2.53}, "neighbours": {"Cd1": "4 S at 2.54 Å [CdS₄ tetrahedron]", "Cd2": "2 O at 2.25 Å (131° apart) and 2 S at 2.53 Å [CdO₂S₂, with angles of 104, 108 and 131°]", "Cd3": "4 S (2 at 2.53 and 2 at 2.54 Å) [CdS₄ tetrahedron]", "O": "4 Cd at 2.25 Å", "S1": "4 Cd at 2.54 Å", "S2": "4 Cd at 2.53 Å"}, "shortest_distances_of_other_pairs_Å": {"Cd–Cd": 3.44}, "lowest_mixture_of_other_formulas": [{"formula": "CdS", "space_group": "P6_3mc", "share_of_atoms": 0.8, "formation_energy_eV_per_atom": -0.81, "structure_is_from": "the Materials Project"}, {"formula": "CdO", "space_group": "Fm-3m", "share_of_atoms": 0.2, "formation_energy_eV_per_atom": -1.257, "structure_is_from": "the Materials Project"}], "energy_above_that_mixture_meV_per_atom": 48}, "notes_on_the_results": {"notes": ["Through their 4 S, Cd1 and Cd3 each share corners with 12 Cd (Cd–S–Cd 107 to 111°). Through its 2 O and 2 S, Cd2 shares corners with 12 Cd (Cd–O/S–Cd 100 to 131°).", "No moments survive from a start with parallel spins.", "The band gap is direct, at Γ."]}, "run_times": {"relaxation_and_ground_state": ["r²SCAN single point, 2 runs (10 atoms): 15 s (49 k-points, spin-polarised) and 16 s (243 k-points) on 4 vCPUs (AMD EPYC).", "r²SCAN relaxation (10 atoms, 49 k-points, 4 steps): 13 s on 4 vCPUs (AMD EPYC).", "r²SCAN single point with band energies, 2 runs (10 atoms, 49 k-points): 9 s (bands at 10 k-points) and 15 s (bands at 33 k-points) on 4 vCPUs (AMD EPYC).", "Together these used 4.5 vCPU-minutes."]}}